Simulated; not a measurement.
{"property": "core-level binding energies and their shifts (XPS)", "molecule": "FNO", "molecule_name": "nitrosyl fluoride", "structure_from": "One conformer of a single free molecule, which r²SCAN+rVV10 in our DFT code relaxed from the learned potential OrbMol's. Some such vapours are largely dimers, and some of these compounds may never have been made.", "series": ["Core levels of fluorinating gases, as free molecules, changing the gas"], "definition": "A binding energy is the energy that takes one electron out of that atom's core shell, with the other electrons relaxed and the nuclei held, as in the main line of an X-ray photoelectron spectrum (XPS). It counts from the vacuum level. A shift is this line less the other, so that a positive one is a higher binding energy. Its initial-state part is the change in the depth of the shell's Kohn–Sham level without a hole, and its final-state part is the rest, which is negative where the hole is better screened. Satellites, multiplets and vibrations are left out.", "method": "Plane-wave PAW DFT in VASP 6.6.1, in r²SCAN, HSE06, RPBE and PBEsol, all on that one structure, with a cutoff of 450 eV, real-space projectors, Gaussian smearing of 0.05 eV and a cube 13 Å wide, with the Coulomb kernel cut off. The PAW files are F, N_GW and O. Each energy is the difference of two self-consistent total energies, with and without the hole (ΔSCF). The hole is spherical and has no spin, and the rest of the core is frozen. The runs have no spin. The electron leaves the molecule. With a hole the bands' fillings are held, with few or no empty bands, so VASP's warnings of too few bands and of their order are expected. The energy is minimised until a step gains under 3 meV, or for at most 40 steps (twice, if those still gain over 30), in PBEsol from the ground state's orbitals, and then in each other functional from the last one's. That aims at the state which grows out of the ground state, though where the hole pulls an empty level down, electrons can drift into it. Charges are Bader's, from critic2, and count the hole's own. They're only a rough guide to a shift, since a hole makes its atom's basin swell, and the border between two atoms of one element moves easily.", "scale": "The calculation gives only differences, so each functional is made to match one measured line of each element, which no shift depends on: F 1s at 694.31 eV in HF gas (as given by Beach, 1985); N 1s at 405.52 eV in NH3 gas (as given by Jana and Herbert, 2023); O 1s at 539.9 eV in H2O gas (as given by Ozaki et al., 2016).", "known_errors": "Our lab check was on free molecules. r²SCAN missed 90 measured shifts between two gases or two atoms of one by 0.14 eV on average, or 7% of their mean size (HSE06 by 0.16 eV, RPBE by 0.21 eV and PBEsol by 0.17 eV), and by 0.8 at most, and had the right sign in 86 of the 86 of 0.2 eV or more. That met our own marks. On the molecules by which we chose the PAW files, r²SCAN's shifts differed on average from those of all-electron PySCF, whose whole core relaxes, by 0.03 eV for F (3%; 8 molecules; 0.01 eV in the final-state part alone), 0.04 eV for N (1%; 8 molecules; 0.02 eV in the final-state part alone) and 0.03 eV for O (2%; 8 molecules; 0.05 eV in the final-state part alone). A line also depends on its structure: bonds 0.02 Å shorter moved one molecule's Hf 4f by 0.22 eV.", "second_code": "PySCF repeated the shifts on the same structures, also with a spherical hole that has no spin, but always in the line's own shell, and with the whole core relaxed. Its r²SCAN has all electrons, scalar relativity (X2C), and Dyall's triple-zeta basis, with its core functions on the hole's atom. That missed 84 of our check's measured shifts by 0.14 eV on average, or 7%, where VASP's r²SCAN missed them by 0.13. Its CCSD(T) correlates the valence of a Hartree–Fock state, in which our own script holds the hole as a fixed potential. It has no relativity, and def2-TZVP, which is uncontracted on the hole's atom. That missed 59 of our check's measured shifts by 0.07 eV on average, or 3%, where VASP's r²SCAN missed them by 0.10.", "lines": [{"line": "F 1s", "atom": "F1", "which_is": "F bonded to N", "atoms_like_it_with_itself": 1, "bond_lengths_ang": {"N": [1.54]}, "binding_energy_eV": {"r²SCAN": 691.83, "HSE06": 691.7, "RPBE": 691.8, "PBEsol": 691.97}, "shifts": [{"from": "free HF's F bonded to H", "eV": {"r²SCAN": -2.48, "HSE06": -2.61, "RPBE": -2.51, "PBEsol": -2.34}, "initial-state_part_in_r²SCAN_eV": 0.07, "final-state_part_in_r²SCAN_eV": -2.55}], "that_shift_in_PySCF": {"eV": {"r²SCAN": -2.47, "CCSD(T)": -2.86}}, "in_r²SCAN": {"bader_charge_without_and_with_the_hole_e": [-0.39, 0.15]}}, {"line": "N 1s", "atom": "N2", "which_is": "N bonded to O and F", "atoms_like_it_with_itself": 1, "bond_lengths_ang": {"O": [1.13], "F": [1.54]}, "binding_energy_eV": {"r²SCAN": 413.06, "HSE06": 413.48, "RPBE": 412.65, "PBEsol": 412.87}, "shifts": [{"from": "free NH3's N bonded to 3 H", "eV": {"r²SCAN": 7.54, "HSE06": 7.96, "RPBE": 7.13, "PBEsol": 7.35}, "initial-state_part_in_r²SCAN_eV": 7.16, "final-state_part_in_r²SCAN_eV": 0.38}], "that_shift_in_PySCF": {"doubt": "CCSD's T1 diagnostic is 0.049, so that value is less sure.", "eV": {"r²SCAN": 7.52, "CCSD(T)": 7.66}}, "in_r²SCAN": {"bader_charge_without_and_with_the_hole_e": [0.92, 0.46]}}, {"line": "O 1s", "atom": "O3", "which_is": "O bonded to N", "atoms_like_it_with_itself": 1, "bond_lengths_ang": {"N": [1.13]}, "binding_energy_eV": {"r²SCAN": 543.78, "HSE06": 543.88, "RPBE": 543.51, "PBEsol": 543.7}, "shifts": [{"from": "free H2O's O bonded to 2 H", "eV": {"r²SCAN": 3.88, "HSE06": 3.98, "RPBE": 3.62, "PBEsol": 3.8}, "initial-state_part_in_r²SCAN_eV": 4.48, "final-state_part_in_r²SCAN_eV": -0.6}], "that_shift_in_PySCF": {"doubt": "CCSD's T1 diagnostic is 0.039, so that value is less sure.", "eV": {"r²SCAN": 3.83, "CCSD(T)": 4.02}}, "in_r²SCAN": {"bader_charge_without_and_with_the_hole_e": [-0.53, -0.31]}}], "agreement_of_the_functionals": {"shifts_whose_sign_they_agree_on": 3, "shifts_whose_sign_they_disagree_on": 0, "their_mean_span": "0.49 eV, or 10% of the shifts' mean size"}, "structure": {"about": "In Å. The atoms with lines are numbered.", "atoms": ["F1 0.00 0.00 0.00", "N2 -1.38 0.69 0.02", "O3 -2.20 -0.08 -0.07"]}, "run_times": ["a molecule's ground state and core hole in PySCF, in r²SCAN, 3 runs (3 atoms): 33 to 35 s each on 16 vCPUs (AMD EPYC, Intel Xeon).", "a molecule's ground state and core hole in PySCF, in CCSD(T), 3 runs (3 atoms): 14 to 24 s each on 16 vCPUs (AMD EPYC, Intel Xeon)."]}